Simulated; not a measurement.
{"step": "Ir(Cp)* + O* → Ir* + cyclo[CH(O)CHCHCHCH]*", "abbreviations": {"Cp": "cyclopentadienyl, C5H5"}, "face": "Ir(111)", "about": "Part of a network of reactions for the thermal atomic layer deposition of Ir on itself. The slab was cut from the crystal at rev-vdW-DF2's lattice (a = 3.859 Å), and is 11.1 Å thick, with its lowest 67% of atoms held. In rev-vdW-DF2's tests of this slab with Cl, CO and an adatom, a finer k-mesh than the energies' moved an energy of adsorption by up to 0.02 eV (1.0%), a wider cell (where the site was the same) by 0.05 eV (2.3%), and more held layers by 0.06 eV (2.9%), where the percentages are of those energies' mean size.", "method": "Plane-wave PAW DFT in our DFT code. rev-vdW-DF2 made the structures and vibrations, from starts that learned potentials proposed, and r²SCAN+rVV10, optB88-vdW and RPBE are single points on those structures. optB88-vdW is close kin to rev-vdW-DF2, so their agreement shows little, and RPBE has no dispersion, so it binds large fragments too weakly. A star marks what is adsorbed. Each fragment is alone in its cell on a clean face, where a film that grows is crowded and rough. Energies are electronic, with no zero-point energy unless they say so. The slab is Ir96, with its lowest 64 atoms held, in a cell of 1.03 nm² by 30 Å, with a dipole correction. Its k-mesh is 2×2 shifted for structures and 3×3 shifted for energies, which are extrapolated from a Gaussian smearing of 0.2 eV. Each energy had a search for lower electronic states. rev-vdW-DF2's also tested for a magnet, and the other methods have spin only where it found one. Wavenumbers are with the slab held still, so by the reduced mass the stretch of a bond to one of its atoms is too low, by up to about half where that atom is much the lighter. Reactants and products are each at their lowest found, and apart, from runs that aren't among those timed here. Atoms count as bonded within 1.22 times the sum of their covalent radii plus 0.1 Å, and hollows of different stacking aren't told apart.", "search": "The learned potential PET-MAD began 64 scans, and refined the lowest. Another learned potential climbed from 32 copies of the lowest tops. DFT tried 2 of the lowest paths, and a lower one may exist. Moves between sites and conformers are taken to be faster than the step. One calculator jumped between all these structures, which is the likely cause of any warning on its trajectory's energy.", "known_errors": ["Against 15 barriers of small molecules on Ru, Rh, Ir and NiAl, derived from measurements (three are those of functionals that match molecular beams, one of them RPBE), the mean absolute error was 0.41 eV (46% of the mean size) in rev-vdW-DF2, 0.50 (55%) in r²SCAN+rVV10, 0.35 (39%) in optB88-vdW and 0.16 (18%) in RPBE. On average rev-vdW-DF2 put the 7 from the gas 0.56 eV (77%) too low, the 5 splittings on the surface 0.29 eV (31%) too low and the 3 recombinations 0.28 eV (22%) too high. In rev-vdW-DF2, 29 differences between them of over 0.2 eV (0.87 on average) were 58% off, and 86% had the right sign. So rev-vdW-DF2 missed our pass mark (0.2 eV and 25%, with differences under 50% off and 85% right in sign). RPBE met it. Trends between faces are barely tested. No measured case had a halogen, a precursor or a large ligand, or was on Mo or a silicide.", "In all 26 whole reactions that were checked against tabulated enthalpies (of metal halides, carbonyls and RuO₄), all four methods put the way from the gaseous precursor to the film too far uphill, by a mean 1.6 to 1.9 eV a molecule (47% to 57% of the mean size). Their spread doesn't show this error, and how it's shared among the steps is unknown.", "A random 162 steps were searched again on PET-MAD alone, about three times as hard and from another seed. In rev-vdW-DF2 its top was over 0.1 eV lower (about 14% of a typical barrier) in 24, and that much higher in 11. Only 10 of the lower ones were converged saddles that lead to the products, and those were at most 0.5 eV lower.", "As a test of the program alone, VASP made r²SCAN+rVV10 single points on the same structures for 1099 steps of smaller fragments without spin. Its barriers differed from our DFT code's by a mean 0.004 eV (0.6% of their mean size), and by at most 0.03."], "outcome": "The top is a saddle that was converged on DFT's forces, with a negative curvature along its mode. DFT relaxations from its two sides gave the structures before and after it. Those could stop at 0.05 eV/Å, so either may be a shelf and no true minimum. It's the highest point of a path of several stages, not all of which DFT followed.", "top_above_the_reactants_eV": {"r²SCAN+rVV10": 2.56, "optB88-vdW": 2.5, "RPBE": 3.23}, "reaction_energy_eV": {"rev-vdW-DF2": 1.01, "r²SCAN+rVV10": 1.09, "optB88-vdW": 1.05, "RPBE": 1.66, "range": "0.65 eV, 54% of their mean size (0.08 eV without RPBE)", "signs": "agree"}, "rates": {"about": "By transition-state theory, at kT/h over the highest in free energy of the top and the two sides, with no tunnelling, diffusion or count of equivalent paths. Where two fragments meet, a constant is per site, and is to be multiplied by both coverages. The adsorbate's atoms vibrate harmonically on a rigid slab, with imaginary modes and those under 50 cm⁻¹ raised to that, which understates the entropy of what is loosely bound.", "°C": [200, 300, 400], "forward": {"rev-vdW-DF2_zero_point_change_to_the_top_eV": -0.07, "rev-vdW-DF2_prefactor_over_the_top_at_300_°C_per_s": "7.9e+10", "log10_rate_constant_per_s": {"rev-vdW-DF2": [-14.4, -10.0, -6.9], "r²SCAN+rVV10": [-15.6, -11.0, -7.8], "optB88-vdW": [-14.9, -10.4, -7.3], "RPBE": [-22.7, -16.9, -12.8], "range": [8.3, 6.9, 5.9], "range_without_RPBE": [1.2, 1.0, 0.9]}}, "backward": {"rev-vdW-DF2_zero_point_change_to_the_top_eV": -0.08, "rev-vdW-DF2_prefactor_over_the_top_at_300_°C_per_s": "6.0e+12", "log10_rate_constant_per_s": {"rev-vdW-DF2": [-1.7, 0.9, 2.7], "r²SCAN+rVV10": [-2.1, 0.5, 2.4], "optB88-vdW": [-1.8, 0.8, 2.7], "RPBE": [-3.2, -0.3, 1.7], "range": [1.5, 1.2, 1.0], "range_without_RPBE": [0.4, 0.4, 0.3]}}}, "in_rev-vdW-DF2": {"apart": {"Ir(Cp)*": "Ir to 3 Ir", "O*": "O to 3 Ir", "Ir*": "Ir to 3 Ir", "cyclo[CH(O)CHCHCHCH]*": "O to 1 Ir; C to 1 Ir (×4)"}, "along_the_path": {"before": {"eV_against_the_top_on_the_structures_mesh": -0.73, "parting_Ir1–C2_Å": 2.04, "forming_C10–O12_Å": 2.65, "bonded": "Ir to 3 Ir; C to 1 Ir (×3); O to 3 Ir"}, "top": {"eV_against_the_top_on_the_structures_mesh": 0.0, "parting_Ir1–C2_Å": 2.07, "forming_C10–O12_Å": 1.85, "bonded": "Ir to 3 Ir; C to 1 Ir (×3); O to 3 Ir"}, "after": {"eV_against_the_top_on_the_structures_mesh": -0.21, "parting_Ir1–C2_Å": 2.05, "forming_C10–O12_Å": 1.49, "bonded": "Ir to 4 Ir; C to 1 Ir (×3); O to 2 Ir"}}, "at_the_top": {"bonds_to_the_slab_Å": {"Ir1–Ir(s)": [2.43, 2.47, 2.8], "C4–Ir(s)": [2.16], "C6–Ir(s)": [2.14], "C8–Ir(s)": [2.17], "O12–Ir(s)": [2.1, 2.12, 2.15]}, "own_bonds_Å": {"Ir1–C2": 2.07, "C2–C4": 1.52, "C4–C6": 1.5, "C6–C8": 1.5, "C2–C10": 1.49, "C8–C10": 1.48}, "bader_charge_e": -0.75, "bader_charges_e": {"Ir1": 0.07, "C2": -0.12, "C4": -0.08, "C6": -0.08, "C8": -0.08, "C10": 0.13, "O12": -0.79}, "work_function_eV": {"clean": 5.75, "with_it": 4.43}, "d_band_centre_of_the_bonded_atoms_when_clean_eV": -2.13, "largest_move_of_a_slab_atom_Å": 0.24, "wavenumbers_cm-1": "410i 71 108 150 165 238 241 325 366 387 438 440 583 595 727 742 840 880 890 898 904 924 964 998 1008 1029 1175 1198 1216 1268 1296 2853 2949 3015 3023 3077", "structure_Å": "Ir1 0.00 0.00 1.94; C2 -0.80 -1.64 2.92; H3 -0.44 -1.48 3.96; C4 -0.30 -2.91 2.25; H5 0.64 -3.32 2.63; C6 -1.45 -3.87 2.10; H7 -1.43 -4.77 2.74; C8 -2.67 -2.99 2.22; H9 -3.61 -3.45 2.56; C10 -2.28 -1.70 2.82; H11 -2.90 -1.22 3.58; O12 -2.88 -0.61 1.45; Ir(s) 1.45 0.11 -0.01; Ir(s) -0.02 -2.21 0.23; Ir(s) -1.56 0.20 0.03; Ir(s) -1.44 -4.58 0.09; Ir(s) -2.90 -2.31 0.17; Ir(s) -4.27 0.19 0.02"}}, "run_times": ["a search for a fragment's poses with the learned potential PET-MAD (107 atoms): 522 s on 16 vCPUs (AMD EPYC).", "a search for a step's saddles with the learned potential PET-MAD (108 atoms): 5,191 s on 16 vCPUs (AMD EPYC).", "rev-vdW-DF2 search for a saddle and its ends in our DFT code, with the learned potential PET-MAD choosing the steps (108 atoms): 2,341 s on 16 vCPUs (AMD EPYC).", "rev-vdW-DF2 relaxation of a slab in our DFT code (96 atoms): 58 s on 16 vCPUs (AMD EPYC).", "rev-vdW-DF2 single point on a slab in our DFT code, with a search for lower electronic states, 3 runs (96 to 108 atoms): 37 to 782 s each on 16 vCPUs (AMD EPYC).", "r²SCAN+rVV10 single point on a slab in our DFT code, with a search for lower electronic states, 2 runs (96 to 108 atoms): 276 to 438 s each on 16 vCPUs (AMD EPYC).", "optB88-vdW single point on a slab in our DFT code, with a search for lower electronic states, 2 runs (96 to 108 atoms): 70 to 132 s each on 16 vCPUs (AMD EPYC).", "RPBE single point on a slab in our DFT code, with a search for lower electronic states, 2 runs (96 to 108 atoms): 52 to 93 s each on 16 vCPUs (AMD EPYC).", "searches for saddles and their ends with a learned potential, and not DFT (108 atoms): 15 s on one shared H100.", "rev-vdW-DF2 force constants of an adsorbate by finite differences in our DFT code, 2 runs (108 atoms): 1,157 to 1,417 s each on 16 vCPUs (AMD EPYC)."]}